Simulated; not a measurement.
{"series": "Core levels of the products of the adsorption of SiMe3(OMe) on bare silicides and aluminides", "what_changes": "the compound", "about": "These values are gathered from the members' own records, and the series may have further members that aren't given here. A pair of members is compared in the methods that have both. The methods disagree on it if two put it in opposite orders, each by more than any stated margin, and it's otherwise too close to tell if one is within that margin. Signs are counted likewise. A percentage is null where the mean size is within the margin. Agreement between methods doesn't show that they're right.", "quantities": [{"quantity": "Si 2p3/2 binding energy from the Fermi level, in eV", "methods_and_checks": ["Plane-wave PAW DFT in VASP 6.6.1, as the difference of total energies with and without a core hole, corrected on a surface for the hole's periodic images. Each functional takes the same structure, which r²SCAN+rVV10 in our DFT code relaxed, mostly from a learned potential's proposal. Each element's binding energies are tied to one measured line, so the functionals' agreement on their size shows little, and it's their changes between members that test them. The runs have a frozen core, and on our test molecules r²SCAN's 2p shifts of Al, Si, P and S were on average 6 to 7% larger than all-electron PySCF's, by up to 0.6 eV, and some metals' were off by as large a share or more. A small shift whose initial- and final-state parts nearly cancel can be off by a larger one. A member with unlike atoms of an element gives the sort that its note names. Unless the quantity names an element, that atom can be of another element from one member to the next, as the one that binds comes first. Outside metals each face has its own zero, its vacuum level, so a change of binding energy between faces includes that of their potentials, and spectra wouldn't show it as it stands. Members can differ in their site and coverage, and their own records have the known errors."], "members": [{"member": "bare C54-TiSi₂(001)", "note": "2p3/2 of Si in C3H9Si, bonded to 3 C, and to Si and Ti of the surface; its sort is unchecked against measurements", "r²SCAN": 100.09, "RPBE": 100.1, "PBEsol": 100.15}, {"member": "bare RuAl(110)", "note": "2p3/2 of Si in C3H9OSi, bonded to O and 3 C; its sort is unchecked against measurements", "r²SCAN": 101.06, "RPBE": 101.03, "PBEsol": 100.96}], "agreement": {"margin": 0.1, "all methods": {"on_each_member's_sign": {"agree": 2, "disagree": 0}, "on_each_pair's_order": {"agree": 1, "disagree": 0}}, "RPBE against r²SCAN": {"on_each_member's_sign": {"agree": 2, "disagree": 0}, "on_each_pair's_order": {"agree": 1, "disagree": 0}, "mean_difference": -0.01, "mean_absolute_difference_as_percent_of_the_mean_size": 0.0, "mean_absolute_difference_in_changes_between_members_as_percent_of_their_mean_size": 4.1}, "PBEsol against r²SCAN": {"on_each_member's_sign": {"agree": 2, "disagree": 0}, "on_each_pair's_order": {"agree": 1, "disagree": 0}, "mean_difference": -0.02, "mean_absolute_difference_as_percent_of_the_mean_size": 0.1, "mean_absolute_difference_in_changes_between_members_as_percent_of_their_mean_size": 16.5}}}, {"quantity": "shift from free SiMe3(OMe)'s Si bonded to O and 3 C, in eV", "methods_and_checks": ["Plane-wave PAW DFT in VASP 6.6.1, as the difference of total energies with and without a core hole, corrected on a surface for the hole's periodic images. Each functional takes the same structure, which r²SCAN+rVV10 in our DFT code relaxed, mostly from a learned potential's proposal. Each element's binding energies are tied to one measured line, so the functionals' agreement on their size shows little, and it's their changes between members that test them. The runs have a frozen core, and on our test molecules r²SCAN's 2p shifts of Al, Si, P and S were on average 6 to 7% larger than all-electron PySCF's, by up to 0.6 eV, and some metals' were off by as large a share or more. A small shift whose initial- and final-state parts nearly cancel can be off by a larger one. A member with unlike atoms of an element gives the sort that its note names. Unless the quantity names an element, that atom can be of another element from one member to the next, as the one that binds comes first. Outside metals each face has its own zero, its vacuum level, so a change of binding energy between faces includes that of their potentials, and spectra wouldn't show it as it stands. Members can differ in their site and coverage, and their own records have the known errors."], "members": [{"member": "bare C54-TiSi₂(001)", "note": "2p3/2 of Si in C3H9Si, bonded to 3 C, and to Si and Ti of the surface; counted from free SiMe3(OMe)'s Si bonded to O and 3 C; its sort is unchecked against measurements", "r²SCAN": -2.46, "RPBE": -2.47, "PBEsol": -2.31}, {"member": "bare RuAl(110)", "note": "2p3/2 of Si in C3H9OSi, bonded to O and 3 C; counted from free SiMe3(OMe)'s Si bonded to O and 3 C; its sort is unchecked against measurements", "r²SCAN": -0.51, "RPBE": -0.62, "PBEsol": -0.54}], "agreement": {"margin": 0.1, "all methods": {"on_each_member's_sign": {"agree": 2, "disagree": 0}, "on_each_pair's_order": {"agree": 1, "disagree": 0}}, "RPBE against r²SCAN": {"on_each_member's_sign": {"agree": 2, "disagree": 0}, "on_each_pair's_order": {"agree": 1, "disagree": 0}, "mean_difference": -0.06, "mean_absolute_difference_as_percent_of_the_mean_size": 4.0, "mean_absolute_difference_in_changes_between_members_as_percent_of_their_mean_size": 5.1}, "PBEsol against r²SCAN": {"on_each_member's_sign": {"agree": 2, "disagree": 0}, "on_each_pair's_order": {"agree": 1, "disagree": 0}, "mean_difference": 0.06, "mean_absolute_difference_as_percent_of_the_mean_size": 6.1, "mean_absolute_difference_in_changes_between_members_as_percent_of_their_mean_size": 9.2}}}, {"quantity": "O 1s binding energy from the Fermi level, in eV", "methods_and_checks": ["Plane-wave PAW DFT in VASP 6.6.1, as the difference of total energies with and without a core hole, corrected on a surface for the hole's periodic images. Each functional takes the same structure, which r²SCAN+rVV10 in our DFT code relaxed, mostly from a learned potential's proposal. Each element's binding energies are tied to one measured line, so the functionals' agreement on their size shows little, and it's their changes between members that test them. The runs have a frozen core, and on our test molecules r²SCAN's 2p shifts of Al, Si, P and S were on average 6 to 7% larger than all-electron PySCF's, by up to 0.6 eV, and some metals' were off by as large a share or more. A small shift whose initial- and final-state parts nearly cancel can be off by a larger one. A member with unlike atoms of an element gives the sort that its note names. Unless the quantity names an element, that atom can be of another element from one member to the next, as the one that binds comes first. Outside metals each face has its own zero, its vacuum level, so a change of binding energy between faces includes that of their potentials, and spectra wouldn't show it as it stands. Members can differ in their site and coverage, and their own records have the known errors."], "members": [{"member": "bare C54-TiSi₂(001)", "note": "1s of O in CH3O, bonded to C, and to Ti of the surface; its sort is unchecked against measurements", "r²SCAN": 531.07, "RPBE": 531.05, "PBEsol": 531.25}, {"member": "bare RuAl(110)", "note": "1s of O in C3H9OSi, bonded to Si, and to 2 Al and Ru of the surface; its sort is unchecked against measurements", "r²SCAN": 531.33, "RPBE": 531.3, "PBEsol": 531.45}], "agreement": {"margin": 0.1, "all methods": {"on_each_member's_sign": {"agree": 2, "disagree": 0}, "on_each_pair's_order": {"agree": 1, "disagree": 0}}, "RPBE against r²SCAN": {"on_each_member's_sign": {"agree": 2, "disagree": 0}, "on_each_pair's_order": {"agree": 1, "disagree": 0}, "mean_difference": -0.025, "mean_absolute_difference_as_percent_of_the_mean_size": 0.0, "mean_absolute_difference_in_changes_between_members_as_percent_of_their_mean_size": 3.8}, "PBEsol against r²SCAN": {"on_each_member's_sign": {"agree": 2, "disagree": 0}, "on_each_pair's_order": {"agree": 1, "disagree": 0}, "mean_difference": 0.15, "mean_absolute_difference_as_percent_of_the_mean_size": 0.0, "mean_absolute_difference_in_changes_between_members_as_percent_of_their_mean_size": 23.1}}}, {"quantity": "shift from free SiMe3(OMe)'s O bonded to C and Si, in eV", "methods_and_checks": ["Plane-wave PAW DFT in VASP 6.6.1, as the difference of total energies with and without a core hole, corrected on a surface for the hole's periodic images. Each functional takes the same structure, which r²SCAN+rVV10 in our DFT code relaxed, mostly from a learned potential's proposal. Each element's binding energies are tied to one measured line, so the functionals' agreement on their size shows little, and it's their changes between members that test them. The runs have a frozen core, and on our test molecules r²SCAN's 2p shifts of Al, Si, P and S were on average 6 to 7% larger than all-electron PySCF's, by up to 0.6 eV, and some metals' were off by as large a share or more. A small shift whose initial- and final-state parts nearly cancel can be off by a larger one. A member with unlike atoms of an element gives the sort that its note names. Unless the quantity names an element, that atom can be of another element from one member to the next, as the one that binds comes first. Outside metals each face has its own zero, its vacuum level, so a change of binding energy between faces includes that of their potentials, and spectra wouldn't show it as it stands. Members can differ in their site and coverage, and their own records have the known errors."], "members": [{"member": "bare C54-TiSi₂(001)", "note": "1s of O in CH3O, bonded to C, and to Ti of the surface; counted from free SiMe3(OMe)'s O bonded to C and Si; its sort is unchecked against measurements", "r²SCAN": -2.75, "RPBE": -2.79, "PBEsol": -2.59}, {"member": "bare RuAl(110)", "note": "1s of O in C3H9OSi, bonded to Si, and to 2 Al and Ru of the surface; counted from free SiMe3(OMe)'s O bonded to C and Si; its sort is unchecked against measurements", "r²SCAN": -1.51, "RPBE": -1.62, "PBEsol": -1.43}], "agreement": {"margin": 0.1, "all methods": {"on_each_member's_sign": {"agree": 2, "disagree": 0}, "on_each_pair's_order": {"agree": 1, "disagree": 0}}, "RPBE against r²SCAN": {"on_each_member's_sign": {"agree": 2, "disagree": 0}, "on_each_pair's_order": {"agree": 1, "disagree": 0}, "mean_difference": -0.075, "mean_absolute_difference_as_percent_of_the_mean_size": 3.5, "mean_absolute_difference_in_changes_between_members_as_percent_of_their_mean_size": 5.6}, "PBEsol against r²SCAN": {"on_each_member's_sign": {"agree": 2, "disagree": 0}, "on_each_pair's_order": {"agree": 1, "disagree": 0}, "mean_difference": 0.12, "mean_absolute_difference_as_percent_of_the_mean_size": 5.6, "mean_absolute_difference_in_changes_between_members_as_percent_of_their_mean_size": 6.5}}}, {"quantity": "C 1s binding energy from the Fermi level, in eV", "methods_and_checks": ["Plane-wave PAW DFT in VASP 6.6.1, as the difference of total energies with and without a core hole, corrected on a surface for the hole's periodic images. Each functional takes the same structure, which r²SCAN+rVV10 in our DFT code relaxed, mostly from a learned potential's proposal. Each element's binding energies are tied to one measured line, so the functionals' agreement on their size shows little, and it's their changes between members that test them. The runs have a frozen core, and on our test molecules r²SCAN's 2p shifts of Al, Si, P and S were on average 6 to 7% larger than all-electron PySCF's, by up to 0.6 eV, and some metals' were off by as large a share or more. A small shift whose initial- and final-state parts nearly cancel can be off by a larger one. A member with unlike atoms of an element gives the sort that its note names. Unless the quantity names an element, that atom can be of another element from one member to the next, as the one that binds comes first. Outside metals each face has its own zero, its vacuum level, so a change of binding energy between faces includes that of their potentials, and spectra wouldn't show it as it stands. Members can differ in their site and coverage, and their own records have the known errors."], "members": [{"member": "bare C54-TiSi₂(001)", "note": "1s of C in C3H9Si, bonded to 3 H and Si, and to Ti of the surface; its sort is unchecked against measurements", "r²SCAN": 284.49, "RPBE": 284.47, "PBEsol": 284.5}, {"member": "bare RuAl(110)", "note": "1s of C in CH3, bonded to 3 H, and to 2 Ru and Al of the surface; its sort is unchecked against measurements", "r²SCAN": 284.17, "RPBE": 284.22, "PBEsol": 284.27}]}, {"quantity": "shift from free SiMe3(OMe)'s C bonded to 3 H and Si, in eV", "methods_and_checks": ["Plane-wave PAW DFT in VASP 6.6.1, as the difference of total energies with and without a core hole, corrected on a surface for the hole's periodic images. Each functional takes the same structure, which r²SCAN+rVV10 in our DFT code relaxed, mostly from a learned potential's proposal. Each element's binding energies are tied to one measured line, so the functionals' agreement on their size shows little, and it's their changes between members that test them. The runs have a frozen core, and on our test molecules r²SCAN's 2p shifts of Al, Si, P and S were on average 6 to 7% larger than all-electron PySCF's, by up to 0.6 eV, and some metals' were off by as large a share or more. A small shift whose initial- and final-state parts nearly cancel can be off by a larger one. A member with unlike atoms of an element gives the sort that its note names. Unless the quantity names an element, that atom can be of another element from one member to the next, as the one that binds comes first. Outside metals each face has its own zero, its vacuum level, so a change of binding energy between faces includes that of their potentials, and spectra wouldn't show it as it stands. Members can differ in their site and coverage, and their own records have the known errors."], "members": [{"member": "bare C54-TiSi₂(001)", "note": "1s of C in C3H9Si, bonded to 3 H and Si, and to Ti of the surface; counted from free SiMe3(OMe)'s C bonded to 3 H and Si; its sort is unchecked against measurements", "r²SCAN": -1.56, "RPBE": -1.65, "PBEsol": -1.52}, {"member": "bare RuAl(110)", "note": "1s of C in C3H9OSi, bonded to 3 H and Si; counted from free SiMe3(OMe)'s C bonded to 3 H and Si; its own record has a doubt; its sort is unchecked against measurements. With a hole in every cell the work function is under 2 eV, so the species probably draws too many electrons.", "r²SCAN": -0.79, "RPBE": -0.88, "PBEsol": -0.83}], "agreement": {"margin": 0.1, "all methods": {"on_each_member's_sign": {"agree": 2, "disagree": 0}, "on_each_pair's_order": {"agree": 1, "disagree": 0}}, "RPBE against r²SCAN": {"on_each_member's_sign": {"agree": 2, "disagree": 0}, "on_each_pair's_order": {"agree": 1, "disagree": 0}, "mean_difference": -0.09, "mean_absolute_difference_as_percent_of_the_mean_size": 7.7, "mean_absolute_difference_in_changes_between_members_as_percent_of_their_mean_size": 0.0}, "PBEsol against r²SCAN": {"on_each_member's_sign": {"agree": 2, "disagree": 0}, "on_each_pair's_order": {"agree": 1, "disagree": 0}, "mean_difference": 0.0, "mean_absolute_difference_as_percent_of_the_mean_size": 3.4, "mean_absolute_difference_in_changes_between_members_as_percent_of_their_mean_size": 10.4}}}, {"quantity": "shift from free SiMe3(OMe)'s C bonded to 3 H and O, in eV", "methods_and_checks": ["Plane-wave PAW DFT in VASP 6.6.1, as the difference of total energies with and without a core hole, corrected on a surface for the hole's periodic images. Each functional takes the same structure, which r²SCAN+rVV10 in our DFT code relaxed, mostly from a learned potential's proposal. Each element's binding energies are tied to one measured line, so the functionals' agreement on their size shows little, and it's their changes between members that test them. The runs have a frozen core, and on our test molecules r²SCAN's 2p shifts of Al, Si, P and S were on average 6 to 7% larger than all-electron PySCF's, by up to 0.6 eV, and some metals' were off by as large a share or more. A small shift whose initial- and final-state parts nearly cancel can be off by a larger one. A member with unlike atoms of an element gives the sort that its note names. Unless the quantity names an element, that atom can be of another element from one member to the next, as the one that binds comes first. Outside metals each face has its own zero, its vacuum level, so a change of binding energy between faces includes that of their potentials, and spectra wouldn't show it as it stands. Members can differ in their site and coverage, and their own records have the known errors."], "members": [{"member": "bare C54-TiSi₂(001)", "note": "1s of C in CH3O, bonded to 3 H and O; counted from free SiMe3(OMe)'s C bonded to 3 H and O; its sort is unchecked against measurements", "r²SCAN": -1.78, "RPBE": -1.82, "PBEsol": -1.7}, {"member": "bare RuAl(110)", "note": "1s of C in CH3, bonded to 3 H, and to 2 Ru and Al of the surface; counted from free SiMe3(OMe)'s C bonded to 3 H and O; its sort is unchecked against measurements", "r²SCAN": -3.22, "RPBE": -3.22, "PBEsol": -3.0}], "agreement": {"margin": 0.1, "all methods": {"on_each_member's_sign": {"agree": 2, "disagree": 0}, "on_each_pair's_order": {"agree": 1, "disagree": 0}}, "RPBE against r²SCAN": {"on_each_member's_sign": {"agree": 2, "disagree": 0}, "on_each_pair's_order": {"agree": 1, "disagree": 0}, "mean_difference": -0.02, "mean_absolute_difference_as_percent_of_the_mean_size": 0.8, "mean_absolute_difference_in_changes_between_members_as_percent_of_their_mean_size": 2.8}, "PBEsol against r²SCAN": {"on_each_member's_sign": {"agree": 2, "disagree": 0}, "on_each_pair's_order": {"agree": 1, "disagree": 0}, "mean_difference": 0.15, "mean_absolute_difference_as_percent_of_the_mean_size": 6.0, "mean_absolute_difference_in_changes_between_members_as_percent_of_their_mean_size": 9.7}}}, {"quantity": "shift from the substrate's own line, of a surface atom that the species has changed, in eV", "methods_and_checks": ["Plane-wave PAW DFT in VASP 6.6.1, as the difference of total energies with and without a core hole, corrected on a surface for the hole's periodic images. Each functional takes the same structure, which r²SCAN+rVV10 in our DFT code relaxed, mostly from a learned potential's proposal. Each element's binding energies are tied to one measured line, so the functionals' agreement on their size shows little, and it's their changes between members that test them. The runs have a frozen core, and on our test molecules r²SCAN's 2p shifts of Al, Si, P and S were on average 6 to 7% larger than all-electron PySCF's, by up to 0.6 eV, and some metals' were off by as large a share or more. A small shift whose initial- and final-state parts nearly cancel can be off by a larger one. A member with unlike atoms of an element gives the sort that its note names. Unless the quantity names an element, that atom can be of another element from one member to the next, as the one that binds comes first. Outside metals each face has its own zero, its vacuum level, so a change of binding energy between faces includes that of their potentials, and spectra wouldn't show it as it stands. Members can differ in their site and coverage, and their own records have the known errors."], "members": [{"member": "bare C54-TiSi₂(001)", "note": "2p3/2 of surface Ti bonded to 8 Si, and to O of the species; its sort is unchecked against measurements", "r²SCAN": 1.03, "RPBE": 0.97, "PBEsol": 0.97}, {"member": "bare RuAl(110)", "note": "3d5/2 of surface Ru bonded to 6 Al and 4 Ru, and to C of the species; its sort is unchecked against measurements", "r²SCAN": 0.12, "RPBE": 0.1, "PBEsol": 0.12}], "agreement": {"margin": 0.1, "all methods": {"on_each_member's_sign": {"agree": 1, "disagree": 0, "too_close_to_tell": 1}, "on_each_pair's_order": {"agree": 1, "disagree": 0}}, "RPBE against r²SCAN": {"on_each_member's_sign": {"agree": 1, "disagree": 0, "too_close_to_tell": 1}, "on_each_pair's_order": {"agree": 1, "disagree": 0}, "mean_difference": -0.04, "mean_absolute_difference_as_percent_of_the_mean_size": 7.0, "mean_absolute_difference_in_changes_between_members_as_percent_of_their_mean_size": 4.4}, "PBEsol against r²SCAN": {"on_each_member's_sign": {"agree": 2, "disagree": 0}, "on_each_pair's_order": {"agree": 1, "disagree": 0}, "mean_difference": -0.03, "mean_absolute_difference_as_percent_of_the_mean_size": 5.2, "mean_absolute_difference_in_changes_between_members_as_percent_of_their_mean_size": 6.6}}}]}